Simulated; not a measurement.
{"formula": "Sc5Pd4Zn", "space_group": "P4/mmm", "property": "optical response and colour of a metal", "method": {"name": "r²SCAN", "program": "dft", "known_error": "In our tests on 21 metals, its reflectance near 633 nm missed the measured one by 4 percentage points in the median, but by 19 to 28 in copper, TiN and AuAl₂, and in an earlier test by 38 in VN."}, "notes": ["The spectrum is that of independent particles, without local fields or spin–orbit coupling. The free electrons' damping isn't calculated, but taken as 0.1 eV. The transitions between bands are smeared by 0.1 eV, and their lifetimes, which would smooth peaks and dips, are left out.", "A reflectance is a flat surface's at normal incidence, and the colour is that of its mirror reflection in daylight. They and ε are means over polarisations. The film is free-standing and has that mean ε, and the sunlight is AM1.5G. The sphere is far smaller than the wavelength, and a value for a range is a mean over photon energy. The dip is the lowest clear local minimum from 390 to 750 nm, and its place is only rough.", "The lowest plasmon is taken as the first energy at which ε₁ rises through zero with an ε₂ under 2, or under 5 if that zero is sharp. The strongest peak of energy loss can lie far higher. Over 8 eV ε₁ often grazes zero, so the plasmon can be many eV wide, and another zero could have counted. Its energy hasn't been tested against measurement."], "structure": {"cell": {"a": 3.319, "c": 16.311}, "sites": [["Sc", "1a", 0, 0, 0], ["Sc", "2g", 0, 0, 0.1992], ["Sc", "2g", 0, 0, 0.3979], ["Pd", "2h", 0.5, 0.5, 0.0997], ["Pd", "2h", 0.5, 0.5, 0.2996], ["Zn", "1d", 0.5, 0.5, 0.5]], "relaxed_in": "r²SCAN", "starting_structure": "a calculated one from the Alexandria database"}, "values": {"unscreened_plasma_energy_of_free_electrons_eV": 5.49, "least_unscreened_plasma_energy_over_polarisations_eV": 4.81, "polarisation_of_plasmon_and_onset": "across c", "lowest_plasmon_eV": 11.26, "interband_onset_eV": null, "reflectance_percent": {"450 nm": 27, "550 nm": 38, "633 nm": 57, "650 nm": 60}, "permittivity_at_633_nm": {"ε1": -5.1, "ε2": 6.8}, "dip_in_reflectance": {"wavelength_nm": 420, "reflectance_percent": 27}, "interband_ε2": {"0.5 eV": 38, "0.75 eV": 19, "1 eV": 20, "1.25 eV": 12, "1.5 eV": 10, "2 eV": 6.1, "3 eV": 5.9, "5 eV": 13}, "plasmonic_quality_−ε1/ε2_at_633_nm": 0.76, "colour_CIELAB": {"L*": 70, "a*": 10, "b*": 18, "C*": 20}, "sunlight_absorbed_by_an_opaque_piece_percent": 39, "daylight_through_a_10_nm_film_percent": 54, "width_of_hyperbolic_range_eV": 0.0, "absorption_of_a_small_sphere_in_water_um2_per_um3": {"400 to 700 nm": 29, "700 to 1350 nm": 6.9}, "mean_interband_ε2_from_800_to_2500_nm": 17}, "ground_state": {"method": "r²SCAN", "program": "dft", "energy_above_hull_meV_per_atom": 3, "magnetic_order": "none"}, "notes_on_the_results": {"notes": ["The free electrons' plasma energy is 5.49 eV (5.8 across c and 4.8 along c). The plasmon is given for light polarised across c, where the crystal conducts best. That polarisation's ε₁ first rises through zero at 2.35 eV, but with an ε₂ of 6.0 that is too damped to count as a plasmon. The lowest zero that is sharp, or has little loss, is the plasmon at 11.26 eV.", "Up to 8 eV, the mean ε₂ of the transitions between bands has a local peak of 15 at 4.7 eV. For light polarised across c, the ε₂ of the transitions between bands is already over 1 at 0.3 eV, the lowest energy that is looked at, so no onset is given. A clear window, in which it stays under 1 just above the plasmon, is looked for only where the plasmon lies under 5 eV.", "Between 0.5 and 5 eV, a small sphere of it in water absorbs with its most prominent peak at 2.13 eV, where its cross-section for each volume is 39 μm² per μm³ and ε is −2.6 + 5.5i for the polarisation that absorbs most. The sphere's plasmon needs ε₁ near −3.5 and a small ε₂.", "From 4.72 eV to 4.94 eV, ε₁ is negative for one polarisation and positive for another, and that is the widest of several such stretches. But to count as hyperbolic it has to be larger in size than ε₂ in both, and no such range is 0.05 eV wide. Within that stretch it comes nearest at 4.80 eV, where ε is 1.6 + 14i across c and −1.7 + 14i along c."]}, "run_times": {"this_property": ["r²SCAN single point with independent-particle optics (10 atoms, 324 k-points, 162-point k-mesh for the optics, 172 bands, k·p interpolation between the k-points): 1.7 min on 4 vCPUs (AMD EPYC)."]}}